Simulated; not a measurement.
{"formula": "PdCrSbO6", "space_group": "P4_2nm", "property": "relaxed structure and formation energy", "method": {"name": "r²SCAN+U (U = 1 eV on Cr)", "program": "dft", "known_error": "On oxides and halides with a U in our tests, it missed measured formation enthalpies by 0.03 eV per atom and volumes by 1% on average. Its competing phases and elements may have used any of our builds. Put on one zero, their energies agreed within 0.13 meV per atom in nine of ten, but about one magnetic run in fifty ended in another state."}, "notes": ["A learned potential took the relaxation's first steps, and DFT finished it. No distortion of lower symmetry was looked for, except any that an order of spins or orbitals brings, so the crystal may be unstable against one.", "The values with spin–orbit coupling rest on a further run, with no atom moved and the spins started along c. All the others leave it out.", "The hull is built from a list of measured and predicted phases of these elements, in the same method. Most of those were relaxed by a learned potential and then loosely by DFT, which in a few left the potential's cell as it was.", "The energies of the metals with a U, and of O₂, F₂ and Cl₂, each have a shift that is fitted to measured formation enthalpies.", "A label such as O1 counts that element's sites, in the structure's order.", "The formation energy is relative to fcc Pd (ferromagnetic in r²SCAN, unlike the real metal; the moments lower that metal by about 10 meV per Pd atom), Cr's fitted energy, rhombohedral Sb and O₂'s fitted energy.", "Our list of phases has no other structure of this formula, so none was compared.", "Its gap is called direct or indirect in the zone of the magnetic cell, which is twice as large as the crystal's primitive cell and folds its bands.", "In our tests on oxides, the gap in r²SCAN with a U missed measured ones by 0.5 eV on average, and was about as often too wide as too narrow.", "r²SCAN+U can choose the wrong magnetic order, or give one to a crystal that really has none."], "structure": {"cell": {"a": 4.572, "c": 9.241}, "sites": [["Pd", "2a", 0, 0, 0], ["Cr", "2a", 0, 0, 0.333], ["Sb", "2a", 0, 0, 0.6658], ["O", "4c", 0.1925, 0.1925, 0.1689], ["O", "4c", 0.1924, 0.1924, 0.4993], ["O", "4c", 0.1946, 0.1946, 0.8315]], "relaxed_in": "r²SCAN+U (U = 1 eV on Cr)", "before_relaxation": {"source": "a calculated one from the Alexandria database", "space_group": "P4_2nm", "cell": {"a": 4.641, "c": 9.395}, "sites": [["Pd", "2a", 0, 0, 0], ["Cr", "2a", 0, 0, 0.3328], ["Sb", "2a", 0, 0, 0.6657], ["O", "4c", 0.1925, 0.1925, 0.1687], ["O", "4c", 0.1918, 0.1918, 0.4995], ["O", "4c", 0.1935, 0.1935, 0.8312]]}}, "values": {"formation_energy_eV_per_atom": -1.507, "energy_above_hull_meV_per_atom": 7, "band_gap_eV": 0.8, "gap_is_direct": false, "least_direct_gap_eV": 0.82, "density_g_per_cm3": 6.47, "volume_Å3_per_atom": 10.73, "magnetic_order": "antiferromagnetic", "kind_of_order_is_decided_in_this_method": true, "net_moment_μB_per_formula_unit": 0.0, "formation_energy_with_spin_orbit_eV_per_atom": -1.504, "band_gap_with_spin_orbit_eV": 0.81, "dimensions_of_bonding": 3, "is_polar": true, "nearest_neighbours_Å": {"Cr–O": 1.96, "Sb–O": 1.98, "Pd–O": 1.99}, "neighbours": {"Pd": "6 O (2 at 1.99 and 4 at 2.00 Å) [PdO₆ octahedron, angles 77 to 102°]", "Cr": "6 O (2 at 1.96, 2 at 1.97 and 2 at 1.98 Å) [CrO₆ octahedron, angles 78 to 102°]", "Sb": "6 O (4 at 1.98 and 2 at 1.99 Å) [SbO₆ octahedron, angles 78 to 102°]", "O1": "1 Cr at 1.96 Å, 1 Sb at 1.99 Å and 1 Pd at 2.00 Å", "O2": "1 Cr at 1.98 Å, 1 Sb at 1.98 Å and 1 Pd at 1.99 Å", "O3": "1 Cr at 1.97 Å, 1 Sb at 1.98 Å and 1 Pd at 2.00 Å"}, "shortest_distances_of_other_pairs_Å": {"Cr–Sb": 3.08, "Pd–Cr": 3.08, "Pd–Sb": 3.09}, "lowest_mixture_of_other_formulas": [{"formula": "CrSbO4", "space_group": "I4_1md", "share_of_atoms": 0.667, "formation_energy_eV_per_atom": -1.996, "structure_is_by_analogy": true}, {"formula": "PdO2", "space_group": "Pnnm", "share_of_atoms": 0.333, "formation_energy_eV_per_atom": -0.547, "structure_is_by_analogy": true}], "energy_above_that_mixture_meV_per_atom": 7}, "notes_on_the_results": {"notes": ["Through its 6 O, Pd shares edges with 1 Cr and 1 Sb, and corners with 4 Cr and 4 Sb. Through its 6 O, Cr shares edges with 1 Pd and 1 Sb, and corners with 4 Pd and 4 Sb. Through its 6 O, Sb shares edges with 1 Pd and 1 Cr, and corners with 4 Pd and 4 Cr.", "The relaxed crystal is itself among the listed phases, one from Alexandria.", "Occupations of the d shells' natural orbitals, out of 1 for each spin, with U = 1 eV on Cr: Cr, majority 0.98, 0.96 × 2, 0.30, 0.29 and minority 0.24, 0.23, 0.10 × 2, 0.06."]}, "run_times": {"relaxation_and_ground_state": ["The learned potential PET-OMat, first guess at the structure, which DFT may not use (18 atoms): 10 s on 4 vCPUs (AMD EPYC).", "r²SCAN+U single point, 8 runs (18 atoms): from 14 s (100 k-points, light settings) to 42 s (200 k-points, spin-polarised) on 4 vCPUs (AMD EPYC), summing to 3.6 min.", "r²SCAN+U single point, 8 runs (spin-polarised): from 16 s (18 atoms, 256 k-points) to 34 s (36 atoms, 100 k-points) on 16 vCPUs (AMD EPYC), summing to 3.4 min.", "r²SCAN+U relaxation (18 atoms, 100 k-points, spin-polarised, 6 steps): 23 s on 16 vCPUs (AMD EPYC).", "r²SCAN+U single point with band energies, 4 runs (36 atoms, spin-polarised): from 21 s (32 k-points, bands at 11 k-points) to 58 s (100 k-points, bands at 38 k-points) on 16 vCPUs (AMD EPYC), summing to 2.6 min.", "r²SCAN+U+SOC single point with band energies (36 atoms, 32 k-points, bands at 11 k-points): 4.1 min on 16 vCPUs (AMD EPYC).", "Together these used 3.0 vCPU-hours."]}}